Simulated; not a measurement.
{"formula": "SrAu6In4", "space_group": "P-6", "property": "orbital make-up of the electronic states", "method": {"name": "r²SCAN, with Löwdin's projections of the states", "program": "our DFT code", "known_error": "In our tests on 61 crystals, our DFT code and VASP agreed within 0.05 eV on a centre and 1 point on a share nine times in ten, but another choice of orbitals often changes a share by 10 to 60% of itself, and typically moves a centre by 0.1 eV, or by 0.3 for an early metal's d and 0.7 for a metal's p."}, "notes": ["Our DFT code projects the states on free atoms' orbitals, made orthogonal by Löwdin's method, and our own script averages over energy, so counts and shares are approximate.", "A shell's centre is the mean energy of the middle 80% of its filled states, over all its element's atoms, and its marks are the means around their 10% and 90% points. Its count includes its share of the bonds, so a formally empty shell has one too.", "Energies are from the Fermi level, and states are counted down to −12 eV, or −17 for In 5s and In 5p. A shell may have gaps between its marks, so its centre is a mean and needn't be a level. Weight in a distant band can pull a mark far out, and the centre too.", "Densities of states are of both spins, and are converged to about 5%, except beside narrow peaks and in dips. Those at the Fermi level are averaged over about 0.1 eV, so beside a steep edge they take in its tail.", "The rest of the states lies in shells that aren't named, such as most elements' outer s, or in no orbital, as between the atoms. Most metals' empty p shells aren't projected on, so their neighbours' counts and shares take in part of that weight.", "The empty d shell of Sr is projected on for the shares, and not for the counts.", "The d shell of Sr is wide enough to take in part of the neighbours' states, so its weight at the Fermi level can be too high.", "These states are calculated without spin–orbit coupling, which would split Au 5d and In 5p."], "values": {"filled_shells": {"Au 5d": {"electrons_per_atom": 9.7, "centre_eV": -4.73, "lower_mark_eV": -6.0, "upper_mark_eV": -3.3}, "In 5s": {"electrons_per_atom": 1.4, "centre_eV": -5.56, "lower_mark_eV": -8.7, "upper_mark_eV": -1.1}, "In 5p": {"electrons_per_atom": 2.3, "centre_eV": -3.49, "lower_mark_eV": -7.2, "upper_mark_eV": -0.4}}, "states_at_the_fermi_level_per_eV_per_atom": 0.4, "mean_states_per_eV_per_atom_in_ranges_from_the_fermi_level": {"−1.5 to 0 eV": 0.34, "−0.3 to 0 eV": 0.4, "0 to 0.3 eV": 0.36, "0 to 1.5 eV": 0.3}, "shares_at_the_fermi_level_percent": {"In 5p": 47, "Au 5d": 13, "Sr 4d": 11, "In 5s": 10, "the rest": 19}, "states_at_the_fermi_level_per_eV_per_atom_of_its_element": {"Sr 4d": 0.5, "Au 5d": 0.096, "In 5s": 0.11, "In 5p": 0.52}}, "structure": {"cell": {"a": 7.885, "c": 4.509}, "sites": [["Sr", "1a", 0, 0, 0], ["Au", "3j", 0.4711, 0.1013, 0], ["Au", "3k", 0.1292, 0.3914, 0.5], ["In", "1c", "1/3", "2/3", 0], ["In", "3k", 0.404, 0.2871, 0.5]], "relaxed_in": "r²SCAN", "starting_structure": "a calculated one from the Alexandria database"}, "ground_state": {"method": "r²SCAN", "program": "our DFT code", "energy_above_hull_meV_per_atom": 34, "magnetic_order": "none"}, "notes_on_the_results": {"notes": ["Within 1.5 eV of the Fermi level the density of states, per eV and atom and averaged over about 0.1 eV, is highest (0.42) at −0.10 eV. Within 1.5 eV of the Fermi level it is lowest (0.21) at +1.40 eV."]}, "run_times": {"this_property": ["Our DFT code, r²SCAN single point with density of states, 2 runs (11 atoms, 200 k-points, 1,500-point k-mesh for the density of states): 34 to 43 s each on 16 vCPUs (AMD EPYC).", "Of these, the runs added for the analysis of the shells (methods run: r²SCAN) used 11 vCPU-minutes.", "Of these, the runs added for the analysis of the Fermi level (methods run: r²SCAN) used 9.1 vCPU-minutes.", "A calculation may also rest on runs that weren't added for it."]}}